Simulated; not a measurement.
{"formula": "Ag5Mn3Cl16", "space_group": "Cm", "property": "relaxed structure and formation energy", "method": {"name": "r²SCAN+U+rVV10 (U = 1.7 eV on Mn)", "program": "dft", "known_error": "On oxides and halides with a U in our tests, it missed measured formation enthalpies by 0.03 eV per atom and volumes by 2% on average. Its competing phases and elements may have used any of our builds. Put on one zero, their energies agreed within 0.13 meV per atom in nine of ten, but about one magnetic run in fifty ended in another state."}, "notes": ["A learned potential took the relaxation's first steps, and DFT finished it. No distortion of lower symmetry was looked for, except any that an order of spins or orbitals brings, so the crystal may be unstable against one.", "The hull is built from a list of measured and predicted phases of these elements, in the same method. Most of those were relaxed by a learned potential and then loosely by DFT, which in a few left the potential's cell as it was.", "The energies of the metals with a U, and of O₂, F₂ and Cl₂, each have a shift that is fitted to measured formation enthalpies.", "The states at the Fermi level are averaged over about 0.1 eV.", "A label such as Ag1 counts that element's sites, in the structure's order.", "The formation energy is relative to fcc Ag, Mn's fitted energy and Cl₂'s fitted energy.", "r²SCAN+U+rVV10 can choose the wrong magnetic order, or give one to a crystal that really has none."], "caution": "Some of these results are doubtful; see the notes after them.", "structure": {"cell": {"a": 13.046, "b": 7.332, "c": 11.652, "beta": 88.5}, "sites": [["Ag", "2a", 0, 0, 0], ["Ag", "2a", 0.164, 0, 0.7289], ["Ag", "2a", 0.5012, 0, 0.2292], ["Ag", "4b", 0.4231, 0.2504, 0.4989], ["Mn", "2a", 0.6714, 0, 0.4971], ["Mn", "4b", 0.2488, 0.2465, -0.0034], ["Cl", "2a", 0.1853, 0, 0.1267], ["Cl", "2a", 0.3251, 0, 0.8702], ["Cl", "2a", 0.3523, 0, 0.3723], ["Cl", "2a", 0.5419, 0, 0.6316], ["Cl", "2a", 0.6633, 0, 0.1139], ["Cl", "2a", 0.8039, 0, 0.3672], ["Cl", "2a", 0.8122, 0, 0.8752], ["Cl", "2a", 0.9934, 0, 0.6196], ["Cl", "4b", 0.0864, 0.26, 0.3814], ["Cl", "4b", 0.0864, 0.2381, 0.8807], ["Cl", "4b", 0.2574, 0.2573, 0.6091], ["Cl", "4b", 0.4083, 0.2626, 0.114]], "relaxed_in": "r²SCAN+U+rVV10 (U = 1.7 eV on Mn)", "before_relaxation": {"source": "a calculated one from the Alexandria database", "space_group": "Cm", "cell": {"a": 14.032, "b": 7.308, "c": 12.701, "beta": 102.23}, "sites": [["Ag", "2a", 0, 0, 0], ["Ag", "2a", 0.1706, 0, 0.727], ["Ag", "2a", 0.4541, 0, 0.2777], ["Ag", "4b", 0.412, 0.2398, 0.54], ["Mn", "2a", 0.6625, 0, 0.5314], ["Mn", "4b", 0.2575, 0.2525, 0.0276], ["Cl", "2a", 0.218, 0, 0.1381], ["Cl", "2a", 0.3007, 0, 0.9093], ["Cl", "2a", 0.3307, 0, 0.4118], ["Cl", "2a", 0.5522, 0, 0.6427], ["Cl", "2a", 0.7179, 0, 0.1372], ["Cl", "2a", 0.7766, 0, 0.429], ["Cl", "2a", 0.804, 0, 0.9124], ["Cl", "2a", 0.9876, 0, 0.6582], ["Cl", "4b", 0.0761, 0.2791, 0.4234], ["Cl", "4b", 0.1047, 0.2526, 0.9282], ["Cl", "4b", 0.2484, 0.2763, 0.6394], ["Cl", "4b", 0.4156, 0.25, 0.1221]]}}, "values": {"formation_energy_eV_per_atom": -0.902, "energy_above_hull_meV_per_atom": 25, "band_gap_eV": 0.0, "states_at_fermi_level_per_eV_per_atom": 0.34, "unenhanced_sommerfeld_coefficient_mJ_per_K2_per_mol_of_atoms": 0.81, "density_g_per_cm3": 3.79, "volume_Å3_per_atom": 23.21, "magnetic_order": "ferrimagnetic", "kind_of_order_is_decided_in_this_method": false, "net_moment_μB_per_formula_unit": 10.03, "dimensions_of_bonding": 3, "is_polar": true, "nearest_neighbours_Å": {"Mn–Cl": 2.27, "Ag–Cl": 2.48}, "neighbours": {"Ag1 and Ag4": "6 Cl (4 at 2.48 to 2.54 and 2 at 2.87 to 2.88 Å) [AgCl₆ octahedron, uneven bonds, angles 78 to 102°]", "Ag2 and Ag3": "6 Cl at 2.48 to 2.75 Å [AgCl₆ octahedron, uneven bonds, angles 79 to 98°]", "Mn1": "6 Cl (2 at 2.27 and 4 at 2.49 Å) [MnCl₆ octahedron, uneven bonds]", "Mn2": "6 Cl at 2.47 to 2.55 Å [MnCl₆ octahedron, angles 84 to 95°]", "Cl1, Cl2 and Cl7": "2 Mn at 2.47 to 2.52 Å and 1 Ag at 2.70 to 2.88 Å", "Cl3 and Cl8": "3 Ag at 2.50 to 2.59 Å", "Cl4 and Cl6": "1 Mn at 2.27 Å and 2 Ag at 2.87 to 2.88 Å", "Cl5": "1 Ag at 2.48 Å and 2 Mn at 2.55 Å", "Cl9 and Cl10": "1 Mn at 2.49 to 2.54 Å and 2 Ag at 2.48 to 2.75 Å", "Cl11 and Cl12": "2 Ag at 2.48 to 2.66 Å and 1 Mn at 2.49 to 2.52 Å"}, "shortest_distances_of_other_pairs_Å": {"Mn–Mn": 3.62, "Ag–Ag": 3.66, "Ag–Mn": 3.71}, "lowest_mixture_of_other_formulas": [{"formula": "Ag3Cl5", "space_group": "C2/m", "share_of_atoms": 0.556, "formation_energy_eV_per_atom": -0.551, "structure_is_by_analogy": true}, {"formula": "MnCl3", "space_group": "P-1", "share_of_atoms": 0.278, "formation_energy_eV_per_atom": -1.253, "structure_is_by_analogy": true}, {"formula": "MnCl2", "space_group": "R-3m", "share_of_atoms": 0.167, "formation_energy_eV_per_atom": -1.635, "structure_is_from": "the Materials Project"}], "energy_above_that_mixture_meV_per_atom": 25}, "notes_on_the_results": {"notes": ["The crystal's relaxation moved far from the starting structure.", "Through its 6 Cl, each Ag shares edges with 1 to 3 Ag and 1 to 4 Mn, and corners with 2 to 4 Ag (Ag–Cl–Ag 124 to 130°) and 0 to 4 Mn. Through its 6 Cl, Mn1 shares edges with 5 Ag, and corners with 2 Ag. Through its 6 Cl, Mn2 shares edges with 3 Ag and 2 Mn, and corners with 2 Ag.", "Another structure of this formula, one from Alexandria in space group Cm too, lies 4 meV per atom below the crystal, which counts as a tie, and its volume is about 2% larger.", "Occupations of the d shells' natural orbitals, out of 1 for each spin, with U = 1.7 eV on Mn: Mn1, majority 1.00 × 3, 0.99, 0.65 and minority 0.23, 0.14, 0.06 × 2, 0.04; Mn2, majority 1.00 × 3, 0.97, 0.95 and minority 0.12, 0.10, 0.03 × 3.", "The electrons with a U may settle in several states, and this is the lowest that a search found in this cell.", "The crystal comes out as a metal with its U, which suits insulators: a U favours moments, and an order of charges or orbitals that would open a gap can be missed."]}, "run_times": {"relaxation_and_ground_state": ["The learned potential PET-OMat, first guess at the structure, which DFT may not use (24 atoms): 12 s on 4 vCPUs (AMD EPYC).", "r²SCAN+U+rVV10 single point, 71 runs (spin-polarised): from 7 s (24 atoms, 16 k-points, light settings) to 2.1 min (48 atoms, 96 k-points) on 16 vCPUs, summing to 38 min.", "r²SCAN+U+rVV10 search for the lowest filling of the orbitals, 2 runs (24 atoms, spin-polarised, light settings): 43 s (9 k-points) and 72 s (4 k-points) on 4 vCPUs (AMD EPYC).", "r²SCAN+U+rVV10 relaxation, 6 runs (spin-polarised): from 75 s (24 atoms, 75 k-points, 2 steps) to 21 min (24 atoms, 72 k-points, 25 steps) on 16 vCPUs, summing to 33 min.", "r²SCAN+U+rVV10 single point with band energies, 2 runs (24 atoms, 192 k-points, spin-polarised): 54 s (bands at 18 k-points) and 98 s (bands at 112 k-points) on 16 vCPUs (AMD EPYC).", "Together these used 20 vCPU-hours."]}}